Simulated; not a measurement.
{"formula": "CaGeO3", "space_group": "Pnma", "property": "the elastic constants, and the bulk, shear and Young's moduli", "method": {"name": "small strains, starting from the crystal as relaxed in r²SCAN+rVV10", "program": "our DFT code", "run_in": "r²SCAN+rVV10", "as_run": ["Our DFT code strained the relaxed crystal, in r²SCAN+rVV10."], "in_general": "The cell is strained slightly along each independent direction, its atoms are relaxed, and the elastic constants are read from the stresses, in the ground state's own method and magnetic order. The moduli are Hill's means for a dense polycrystal at 0 K. They say how a perfect crystal gives at first, and nothing of when it yields or breaks. Our DFT code, VASP or ABINIT gives the forces and stresses, and our own scripts fit the constants to them. Outside our DFT code they also relax the atoms, and they correct VASP's stress for its cutoff."}, "notes": ["Our DFT code strained the relaxed crystal, in r²SCAN+rVV10."], "structure": {"cell": {"a": 5.27, "b": 7.431, "c": 5.249}, "sites": [["Ca", "4c", 0.0345, 0.25, 0.4932], ["Ge", "4a", 0, 0, 0], ["O", "4c", 0.4888, 0.25, 0.5676], ["O", "8d", 0.2145, 0.5351, 0.7137]], "relaxed_in": "r²SCAN+rVV10", "starting_structure": "a calculated one from the Materials Project"}, "values": {"bulk_modulus_in_GPa": 204, "shear_modulus_in_GPa": 118, "Young's_modulus_in_GPa": 297}, "notes_on_the_results": {"notes": ["Elastic constants in GPa (atoms relaxed under strains of about 1%, x along a and y in the plane of a and b): C₁₁ = 349, C₁₂ = 130, C₁₃ = 117, C₂₂ = 340, C₂₃ = 150, C₃₃ = 354, C₄₄ = 136, C₅₅ = 97.5, C₆₆ = 151.", "A polycrystal, by Hill's mean: bulk modulus 204 GPa, shear modulus 118 GPa, Young's modulus 297 GPa, Poisson's ratio 0.26."]}, "run_times": {"this_calculation": ["Our DFT code, r²SCAN+rVV10 relaxation in a fixed cell for the elastic constants, 7 runs (20 atoms, 96 k-points): from 9 s (5 steps) to 19 s (3 steps) on 16 vCPUs, summing to 99 s."]}}